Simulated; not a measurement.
{"formula": "GdAtCl2", "space_group": "C2/m", "property": "band gap", "method": {"name": "HSE06, without phonons or spin–orbit coupling, but for the values that name the coupling", "program": "dft", "known_error": "We have no test against measurement on compounds of At, and in our tests on ten ionic halides to which it gave 4 to 6 eV, HSE06 was 1.1 to 2.6 eV narrower than the measured band gap."}, "notes": ["HSE06's band edges were sought on its k-mesh, at points where the ground state's bands lie at or near their edges, and where its own levels pointed to a narrower gap. So a place that symmetry doesn't fix is usually taken from those bands, and is only rough.", "That is with the moments along c, and is only an estimate, since a magnet's band edges may be other states in the two methods.", "Coordinates of k are in the reciprocal axes of the conventional cell.", "The remaining notes are on the crystal's structure and ground state.", "Nearly all the compounds of At from which the hull is built are copies of like elements' compounds, so a missing competing phase is likelier than usual.", "Spin–orbit coupling, left out unless a result names it, is strong in At. In our r²SCAN tests it raised four astatides' formation energies by 0.2 eV per At atom, lowered KAtF₄'s by as much, and narrowed the astatides' gaps by up to 0.9 eV.", "r²SCAN+rVV10 can choose the wrong magnetic order, or give one to a crystal that really has none."], "values": {"band_gap_eV": 3.84, "gap_type": "indirect", "valence_top_at": "near k = (0.61, 0, −0.46)", "conduction_bottom_at": "zone-boundary point k = (0, 1, 0)", "least_direct_gap_eV": 4.08, "least_direct_gap_at": "zone-boundary point k = (0, 1, 0)", "band_gap_with_spin_orbit_eV": 3.16}, "structure": {"cell": {"a": 6.794, "b": 13.271, "c": 6.473, "beta": 99.32}, "sites": [["Gd", "4g", 0, 0.1681, 0], ["At", "4i", 0.2291, 0, 0.2842], ["Cl", "8j", 0.2853, 0.1916, 0.7649]], "relaxed_in": "r²SCAN+rVV10", "starting_structure": "a guess, made by putting other elements into another crystal's structure, with its cell estimated from like compounds, by learned potentials and a fit to DFT's volumes"}, "ground_state": {"method": "r²SCAN+rVV10", "program": "dft", "energy_above_hull_meV_per_atom": 49, "band_gap_eV": 2.67, "band_gap_with_spin_orbit_eV": 1.99, "magnetic_order": "antiferromagnetic"}, "notes_on_the_results": {"notes": ["The gap with spin–orbit coupling is HSE06's, less the 0.68 eV that the coupling takes from the gap in r²SCAN+rVV10 on this structure."]}, "run_times": {"this_property": ["HSE06 single point with band energies (8 atoms, 24 k-points, bands at 3 k-points, spin-polarised): 1.7 min on 16 vCPUs (Intel Xeon)."]}}